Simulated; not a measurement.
{"formula": "HfTi2Ni", "space_group": "P4/mmm", "property": "electric field gradients and quadrupole couplings", "method": {"name": "r²SCAN", "program": "our DFT code", "known_error": "In our tests on 74 crystals, 83 quadrupole couplings of various elements lay typically 10% from the measured ones, and within 25% four times in five, though small ones can be far off."}, "notes": ["The gradients are for atoms at rest. Vzz is the tensor's principal value of largest size. A coupling is the size of eQVzz/h, for the isotope's tabulated quadrupole moment Q (Stone, IAEA, INDC(NDS)-0833, 2021).", "Spin–orbit coupling is left out, which can move the gradients at and beside Hf. In our tests it moved some heavy elements' by next to nothing, and Bi's in Bi₂Se₃ by over half.", "The gradient at Ni is less sure than the known error says. In our repeats of gradients over 0.3 × 10²¹ V/m² that passed our other checks, our DFT code's and VASP's sizes differed by over a quarter at 17 of 48 sites of Ni and 12 of 44 of Ir, against 4% of all others."], "caution": "Some of these results are doubtful; see the notes after them.", "values": {"sites": {"Hf": {"Vzz_1e21_V_per_m2": 1.73, "asymmetry": 0.0, "isotope": "177Hf", "quadrupole_coupling_size_MHz": 141, "highest_NQR_line_MHz": 30.2}, "Ti": {"Vzz_1e21_V_per_m2": 1.63, "asymmetry": 0.0, "Vzz_axis": "along c", "isotope": "49Ti", "quadrupole_coupling_size_MHz": 9.72, "highest_NQR_line_MHz": 2.08}, "Ni": {"Vzz_1e21_V_per_m2": -1.05, "asymmetry": 0.0, "isotope": "61Ni", "quadrupole_coupling_size_MHz": 4.13, "highest_NQR_line_MHz": 2.06}}}, "structure": {"cell": {"a": 3.047, "c": 7.035}, "sites": [["Hf", "1a", 0, 0, 0], ["Ti", "2h", 0.5, 0.5, 0.2899], ["Ni", "1b", 0, 0, 0.5]], "relaxed_in": "r²SCAN", "starting_structure": "a calculated one from the Alexandria database"}, "ground_state": {"method": "r²SCAN", "program": "our DFT code", "energy_above_hull_meV_per_atom": 101, "magnetic_order": "none"}, "notes_on_the_results": {"notes": ["At Hf and Ni, a coarser mesh of k-points may change the gradient by up to a quarter, or by 0.04 × 10²¹ V/m² where it is small."]}, "run_times": {"this_property": ["Our DFT code, r²SCAN single point with electric field gradients (4 atoms, 14,872 k-points): 36 s on 16 vCPUs (Intel Xeon).", "Our DFT code, r²SCAN single point with electric field gradients (4 atoms, 5,776 k-points): 48 s on 4 vCPUs (Intel Xeon).", "Together these used 13 vCPU-minutes."]}}